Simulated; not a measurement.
{"formula": "CsMgPuTe3", "space_group": "Cmcm", "property": "refractive index and optical absorption", "method": {"name": "r²SCAN+rVV10 by independent particles, moved to HSE06's gap, without excitons, local fields, phonons or spin–orbit coupling", "program": "dft", "known_error": "We have no test on magnets, and in our tests on 54 other crystals with direct gaps over 1.2 eV, it missed the refractive index measured below the gap by 3% on average."}, "notes": ["Spin–orbit coupling, which is left out, splits a partly filled f shell, and may change the gap and this spectrum markedly.", "The onsets share the error of HSE06's gap. We have no test on such magnets, and in our tests on four magnetic dioxides of actinides HSE06 missed the measured gap by 0.3 eV on average.", "Coordinates of k are in the reciprocal axes of the conventional cell.", "The remaining notes are on the crystal's structure and ground state.", "A partly filled 5f shell has several states in r²SCAN, and a calculation can end in one that is up to 0.1 eV per atom above the lowest, with another gap and another ranking of the magnetic orders.", "r²SCAN+rVV10 can choose the wrong magnetic order, or give one to a crystal that really has none."], "caution": "Some of these results are doubtful; see the notes after them.", "structure": {"cell": {"a": 4.594, "b": 16.567, "c": 12.078}, "sites": [["Cs", "4c", 0, 0.256, 0.25], ["Mg", "4c", 0, 0.5394, 0.25], ["Pu", "4a", 0, 0, 0], ["Te", "4c", 0, 0.9396, 0.25], ["Te", "8f", 0, 0.375, 0.5541]], "relaxed_in": "r²SCAN+rVV10", "starting_structure": "a calculated one from the Open Quantum Materials Database"}, "values": {"refractive_index_at_long_wavelengths": 2.35, "electronic_permittivity": 5.52, "refractive_index_at_589_nm": 2.67, "refractive_index_at_589_nm_by_polarisation": {"along a": 3.01, "along b": 2.4, "along c": 2.61}, "birefringence_at_long_wavelengths": 0.195, "birefringence_at_589_nm": 0.609, "abbe_number": null, "onset_of_direct_absorption_at_1_per_μm_eV": 2.06, "onset_above_band_gap_eV": 0.4, "onset_of_direct_absorption_at_10_per_μm_eV": 2.25, "direct_absorption_at_589_nm_per_μm": 1.2, "efficiency_of_an_ideal_solar_cell_0.5_μm_thick_by_direct_absorption_percent": 17.0}, "ground_state": {"method": "r²SCAN+rVV10", "program": "dft", "energy_above_hull_meV_per_atom": 0, "magnetic_order": "ferromagnetic", "kind_of_order_is_decided_in_this_method": false}, "notes_on_the_results": {"notes": ["Every transition is moved up by 1.07 eV, which makes the least direct gap 1.79 eV, as in HSE06. The band gap in HSE06 is 1.66 eV, and without phonons nothing is absorbed between the two. The spectrum's run in the DFT code moved the transitions up by 1.35 eV, and our own script moved them from there to HSE06's direct gap, keeping their dipoles and finding the change in ε₁ by the Kramers–Kronig relation. The onset at 10 per μm is that of a band whose mean absorption peaks at only 12.38 per μm. Were that band a fifth weaker, the onset would be at 3.1 eV.", "The transition across r²SCAN+rVV10's least direct gap, at the zone-boundary point k = (0.5, 0.5, 0), is forbidden or nearly so: its Kane energy 2|p|²/m is under 0.01 eV. The first transition at that point whose mean Kane energy is 1 eV or more lies 1.67 eV higher.", "Some polarisation reaches 1 per μm at 2.01 eV, and at 2.26 eV all of them do, a spread of 0.25 eV. By axis, it is first reached at 2.17 eV along a, 2.26 eV along b and 2.01 eV along c.", "Up to 9 eV, the mean ε₂, smoothed by 0.1 eV, has peaks of 2.0 at 2.3 eV and 8.3 at 7.1 eV.", "Light of 589 nm lies above the direct gap, so the index there is the real part of a complex one, which we haven't tested and which can change fast with the wavelength. The mean index doesn't rise from 656 nm to 486, where it is 2.55 and 2.41, so it has no Abbe number.", "The mean indices, the absorption, its onsets and the efficiency are from n and k averaged over the three principal polarisations, whose permittivities are the eigenvalues of the complex tensor. The electronic permittivity is the mean of those eigenvalues in the static limit, and so needn't be the mean index squared. At 589 nm the three polarisations have indices of 2.40, 2.61 and 3.01, and coefficients 4πk/λ of 0.45, 2.8 and 0.31 per μm. Where the polarisations differ much, a real film or powder can be far from their mean, depending on its grains' size and orientation.", "Sunlight (AM1.5G) offers 23.7 mA/cm² above the band gap of 1.66 eV, of which a film 500 nm thick on a mirror, with no reflection at its front, absorbs 13.7 by direct transitions. With only the radiative loss of a perfect absorber with that gap, a film's efficiency would be 17.0%. That is as uncertain as the absorption near the edge.", "The shift exceeds the gap that it corrects, so the strength of the absorption near the edge is uncertain. Where that absorption is strong, the index is uncertain too, even at long wavelengths. In a magnet one shift for all transitions is crude, and those within an ion's own shell, which colour many such crystals, are missing. With Pu, spin–orbit coupling could lower the edge by anything from almost nothing to about 1.2 eV, and no value from this spectrum is corrected for that. If p, d or f levels of Pu and Te form a band edge, spin–orbit coupling mixes them, which can brighten a weak or forbidden transition, though not one that parity forbids, and can shrink the spread between polarisations. r²SCAN+rVV10 misplaces the f levels of Pu, so the transitions from or to them are unreliable.", "The HSE06 gap to which the spectrum is moved is itself unsure. Another state of the electrons lies only 0.7 meV per atom above the one that is taken, and has a gap of about 1.8 eV, so the shift hangs on a very small difference in energy.", "The remaining notes are on the crystal's structure and ground state.", "The ground state's moments on plutonium are the spins alone, without the orbital moments that spin–orbit coupling brings. The real moments on plutonium, and their order, may be quite different, or they may vanish.", "The gap depends on the magnetic order: on the k-points of the final runs in r²SCAN+rVV10, an order with opposed spins at +2.6 meV per Pu has a gap about 0.4 eV wider than the given order's.", "In r²SCAN+rVV10, a gap as narrow as this crystal's is often half the real one, or less."]}, "run_times": {"this_property": ["HSE06 single point with band energies, 2 runs (12 atoms, 20 k-points, bands at 7 k-points, spin-polarised): 15 to 28 min each on 16 vCPUs (Intel Xeon).", "PBEsol+U single point, 2 runs (12 atoms, 10 k-points, spin-polarised): 29 to 65 s each on 4 vCPUs (Intel Xeon).", "PBEsol+U search for the lowest filling of the orbitals (12 atoms, 10 k-points, spin-polarised, light settings): 2.8 min on 4 vCPUs (Intel Xeon).", "r²SCAN+rVV10 single point with independent-particle optics, 2 runs (12 atoms, 96 k-points, spin-polarised): 2.4 min (1 k-point for the optics, 46 empty bands) and 15 min (102 empty bands, k·p interpolation between the k-points) on 16 vCPUs (Intel Xeon).", "Together these used 16 vCPU-hours.", "Of these, the runs added for an absorption spectrum (methods run: r²SCAN+rVV10) used 4.6 vCPU-hours.", "A calculation may also rest on runs that weren't added for it."]}}